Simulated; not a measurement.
{"formula": "La3CuZn3", "space_group": "Imm2", "property": "Bader charges", "method": {"name": "r²SCAN, with Bader's analysis of the density", "program": "our DFT code", "known_error": "In our tests on over 100 crystals, our DFT code's and VASP's mean charges of an element differed by 0.01 e in the median, and by about 0.3 e at most, in perchlorates, where our DFT code's match a calculation with all the electrons."}, "notes": ["Sites are numbered by element in the order of the structure's list, and are given only where an element's atoms differ by 0.05 e or more.", "A Bader charge is not an oxidation state: in a salt it's usually smaller, and in an alloy it also counts how the atoms share the space.", "Our own script averages the atoms' charges, and gives any maximum of the density on a bond between two like atoms of a non-metal or metalloid to those atoms.", "Electrons between the atoms, as in an electride, count as an atom's unless the density has a maximum there."], "structure": {"cell": {"a": 3.766, "b": 4.57, "c": 19.956}, "sites": [["La", "2a", 0, 0, 0], ["La", "2a", 0, 0, 0.3745], ["La", "2b", 0, 0.5, 0.1817], ["Cu", "2b", 0, 0.5, 0.62], ["Zn", "2a", 0, 0, 0.5515], ["Zn", "2a", 0, 0, 0.819], ["Zn", "2b", 0, 0.5, 0.7479]], "relaxed_in": "r²SCAN", "starting_structure": "a calculated one from the Alexandria database"}, "values": {"mean_charges_e": {"La": 1.14, "Cu": -0.81, "Zn": -0.87}, "charges_of_unlike_sites_e": {"La1": 1.02, "La2": 1.01, "La3": 1.37, "Zn1": -0.96, "Zn2": -0.98, "Zn3": -0.66}, "mean_basin_volumes_Å3": {"La": 26.3, "Cu": 20.7, "Zn": 24.1}}, "ground_state": {"method": "r²SCAN", "program": "our DFT code", "energy_above_hull_meV_per_atom": 31, "magnetic_order": "none"}, "run_times": {"this_property": ["Our DFT code, r²SCAN single point with Bader charges (7 atoms, 560 k-points): 72 s on 4 vCPUs (AMD EPYC)."]}}